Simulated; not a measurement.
{"formula": "ErAcPdSe3", "space_group": "P2_1/m", "property": "band gap", "method": {"name": "HSE06, without phonons or spin–orbit coupling, but for the values that name the coupling", "program": "our DFT code", "known_error": "In our tests on nine compounds of Pd, Pt or Ir without moments, none an oxide, fluoride or chloride, HSE06 missed the measured gap by 0.3 eV on average, either way."}, "notes": ["HSE06's band edges were sought on its k-mesh, at points where the ground state's bands lie at or near their edges, and where its own levels pointed to a narrower gap. So a place that symmetry doesn't fix is usually taken from those bands, and is only rough.", "Real 4f levels can lie within the gap, and absorb light below it.", "Coordinates of k are in the reciprocal axes of the conventional cell.", "The remaining notes are on the crystal's structure and ground state.", "Er is calculated as trivalent, with its 4f electrons held in the core, so their moment and levels are left out. Its PAW file is pslibrary's, regenerated with an added f projector that was set by agreement with VASP.", "The ground state's values with spin–orbit coupling are our DFT code's without it, plus the changes that VASP finds in r²SCAN, since our DFT code can't add it with our PAW files that hold 4f electrons in the core."], "values": {"band_gap_eV": 0.7, "gap_type": "indirect", "valence_top_at": "Γ", "conduction_bottom_at": "zone-boundary point k = (0, 0, 0.5)", "least_direct_gap_eV": 0.81, "least_direct_gap_at": "near k = (0.02, 0, 0.25)", "band_gap_with_spin_orbit_eV": 0.68, "least_direct_gap_with_spin_orbit_eV": 0.79}, "structure": {"cell": {"a": 7.779, "b": 4.101, "c": 9.607, "beta": 105.9}, "sites": [["Er", "2e", 0.197, 0.25, 0.1701], ["Pd", "2e", 0.5862, 0.25, 0.6016], ["Ac", "2e", 0.7324, 0.25, 0.2918], ["Se", "2e", 0.0688, 0.25, 0.8601], ["Se", "2e", 0.2116, 0.25, 0.4594], ["Se", "2e", 0.5672, 0.25, 0.8622]], "relaxed_in": "r²SCAN+rVV10", "starting_structure": "a calculated one from the Alexandria database"}, "ground_state": {"method": "r²SCAN+rVV10", "program": "our DFT code", "energy_above_hull_meV_per_atom": 32, "band_gap_eV": 0.34, "band_gap_with_spin_orbit_eV": 0.32, "magnetic_order_without_4f_moments": "none"}, "notes_on_the_results": {"notes": ["The gap with spin–orbit coupling is HSE06's, less the 0.02 eV that the coupling takes from the gap in VASP's r²SCAN on this structure. That is only an estimate. The least direct gap with it is estimated in the same way. The coupling can't be added in our DFT code, since our PAW files with 4f electrons in the core are only scalar-relativistic."]}, "run_times": {"this_property": ["Our DFT code, HSE06 single point with band energies (12 atoms, 48 k-points, bands at 3 k-points): 8.1 min on 32 vCPUs (Intel Xeon).", "Our DFT code, HSE06 single point (12 atoms, 48 k-points): 1.9 min on 16 vCPUs (AMD EPYC).", "Together these used 4.8 vCPU-hours."]}}